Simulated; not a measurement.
{"formula": "SrCu7Zn5", "space_group": "Imm2", "property": "electric field gradients and quadrupole couplings", "method": {"name": "r²SCAN", "program": "dft", "known_error": "In our tests on 74 crystals, 83 quadrupole couplings of various elements lay typically 10% from the measured ones, and within 25% four times in five, though small ones can be far off."}, "notes": ["The gradients are for atoms at rest. Vzz is the tensor's principal value of largest size. A coupling is the size of eQVzz/h, for the isotope's tabulated quadrupole moment Q (Stone, IAEA, INDC(NDS)-0833, 2021). A site's number counts its element's sites in the structure's order."], "caution": "Some of these results are doubtful; see the notes after them.", "structure": {"cell": {"a": 4.865, "b": 8.803, "c": 8.758}, "sites": [["Sr", "2a", 0, 0, 0], ["Cu", "2a", 0, 0, 0.3611], ["Cu", "2a", 0, 0, 0.644], ["Cu", "2b", 0, 0.5, 0.2584], ["Cu", "4d", 0, 0.2538, 0.5047], ["Cu", "4d", 0, 0.358, 0.0057], ["Zn", "2b", 0, 0.5, 0.7472], ["Zn", "8e", 0.2489, 0.2532, 0.2547]], "relaxed_in": "r²SCAN", "starting_structure": "a guess, made by putting other elements into a known structure and scaling its cell"}, "values": {"sites": {"Sr": {"Vzz_1e21_V_per_m2": 3.59, "asymmetry": 0.14, "isotope": "87Sr", "quadrupole_coupling_size_MHz": 26.5, "highest_NQR_line_MHz": 4.41}, "Cu1": {"Vzz_1e21_V_per_m2": -2.08, "asymmetry": 0.24, "Vzz_axis": "along b", "isotope": "63Cu", "quadrupole_coupling_size_MHz": 11.1, "highest_NQR_line_MHz": 5.58}, "Cu2": {"Vzz_1e21_V_per_m2": -1.73, "asymmetry": 0.86, "Vzz_axis": "along b", "isotope": "63Cu", "quadrupole_coupling_size_MHz": 9.19, "highest_NQR_line_MHz": 5.12}, "Cu3": {"Vzz_1e21_V_per_m2": -1.94, "asymmetry": 0.34, "Vzz_axis": "along b", "isotope": "63Cu", "quadrupole_coupling_size_MHz": 10.3, "highest_NQR_line_MHz": 5.27}, "Cu4": {"Vzz_1e21_V_per_m2": -1.59, "asymmetry": 0.63, "Vzz_axis": "along c", "isotope": "63Cu", "quadrupole_coupling_size_MHz": 8.46, "highest_NQR_line_MHz": 4.5}, "Cu5": {"Vzz_1e21_V_per_m2": 1.25, "asymmetry": 0.93, "Vzz_axis": "towards a neighbouring Cu", "isotope": "63Cu", "quadrupole_coupling_size_MHz": 6.67, "highest_NQR_line_MHz": 3.78}, "Zn1": {"Vzz_1e21_V_per_m2": -2.4, "asymmetry": 0.5, "isotope": "67Zn", "quadrupole_coupling_size_MHz": 7.09, "highest_NQR_line_MHz": 2.04}, "Zn2": {"Vzz_1e21_V_per_m2": 2.44, "asymmetry": 0.9, "isotope": "67Zn", "quadrupole_coupling_size_MHz": 7.19, "highest_NQR_line_MHz": 1.93}}}, "ground_state": {"method": "r²SCAN", "program": "dft", "energy_above_hull_meV_per_atom": 71, "magnetic_order": "none"}, "notes_on_the_results": {"notes": ["At Cu2, a coarser mesh of k-points changes the gradient by 5%.", "At Cu4, a coarser mesh of k-points changes the gradient by 8%.", "At Cu5, a coarser mesh of k-points changes the gradient by 11%.", "By Löwdin's projections, Cu1's d orbitals hold 9.81 electrons, and dxy + dx²−y² − (dxz + dyz)/2 − dz² is 0.00, with z along the axis of Vzz; Cu2's d orbitals hold 9.81 electrons, and dxy + dx²−y² − (dxz + dyz)/2 − dz² is 0.00, with z along the axis of Vzz; Cu3's d orbitals hold 9.81 electrons, and dxy + dx²−y² − (dxz + dyz)/2 − dz² is +0.02, with z along the axis of Vzz. These counts move charge from anions to cations, so they compare only between sites with like neighbours, and to about 0.03 electron. A positive imbalance makes Vzz more positive, but uneven p orbitals, which aren't counted, often outweigh it.", "At Sr, Zn1 and Zn2, a coarser mesh of k-points may change the gradient by up to a quarter, or by 0.04 × 10²¹ V/m² where it is small.", "Where the asymmetry is near 1, Vzz's sign and axis say little."]}, "run_times": {"this_property": ["r²SCAN single point with electric field gradients, 2 runs (13 atoms): 27 s (500 k-points) and 35 s (1,215 k-points) on 16 vCPUs.", "r²SCAN single point (13 atoms, 500 k-points): 60 s on 16 vCPUs (Intel Xeon).", "Together these used 33 vCPU-minutes."]}}